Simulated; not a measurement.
{"formula": "Rb2LaPuO6", "space_group": "Fm-3m", "property": "relaxed structure and formation energy", "method": {"name": "r²SCAN+U (U = 1 eV on Pu)", "program": "dft", "known_error": "On 18 oxides and halides of Np and Pu in our tests, each left out of the fit of its elements' energies, it missed measured formation enthalpies by 0.04 eV per atom on average, but, partly against estimated enthalpies, it put some halides 0.05 to 0.27 too low."}, "notes": ["A learned potential took the relaxation's first steps, and DFT finished it. No distortion of lower symmetry was looked for, except any that an order of spins or orbitals brings, so the crystal may be unstable against one.", "The values with spin–orbit coupling rest on a further run, with no atom moved and the spins started along c. All the others leave it out.", "The hull is built from a list of measured and predicted phases of these elements, in the same method. Most of those were relaxed by a learned potential and then loosely by DFT, which in a few left the potential's cell as it was.", "The energies of the metals with a U, and of O₂, F₂ and Cl₂, each have a shift that is fitted to measured formation enthalpies.", "The density takes Pu's mass number as 244.", "The formation energy is relative to bcc Rb, double hcp La, Pu's fitted energy and O₂'s fitted energy.", "Our list of phases has no other structure of this formula, so none was compared.", "The moments on plutonium are the spins alone, without the orbital moment, which opposes the spin and is usually as large or larger. The real moments on plutonium, and their order, may be quite different, or they may vanish.", "Plutonium has no stable isotope, so this crystal is radioactive.", "Its gap is called direct or indirect in the zone of the magnetic cell, which is twice as large as the crystal's primitive cell and folds its bands.", "The formation energy isn't corrected for spin–orbit coupling.", "In our tests on NpO₂ and PuO₂, the gap in r²SCAN+U was 0.9 to 1.4 eV too narrow (against the measured gaps in McCleskey et al., J. Appl. Phys. 113, 013515, 2013).", "With spin–orbit coupling a gap in r²SCAN+U is usually too narrow, so it needn't be nearer the real one than the gap without.", "r²SCAN+U can choose the wrong magnetic order, or give one to a crystal that really has none."], "caution": "Some of these results are doubtful; see the notes after them.", "structure": {"cell": {"a": 8.81}, "sites": [["Rb", "8c", 0.25, 0.25, 0.25], ["La", "4a", 0, 0, 0], ["Pu", "4b", 0.5, 0.5, 0.5], ["O", "24e", 0.272, 0, 0]], "relaxed_in": "r²SCAN+U (U = 1 eV on Pu)", "before_relaxation": {"source": "a calculated one from the Alexandria database", "space_group": "Fm-3m", "cell": {"a": 8.884}, "sites": [["Rb", "8c", 0.25, 0.25, 0.25], ["La", "4a", 0, 0, 0], ["Pu", "4b", 0.5, 0.5, 0.5], ["O", "24e", 0.2716, 0, 0]]}}, "values": {"formation_energy_eV_per_atom": -2.679, "energy_above_hull_meV_per_atom": 2, "band_gap_eV": 2.21, "gap_is_direct": false, "least_direct_gap_eV": 2.22, "density_g_per_cm3": 6.31, "volume_Å3_per_atom": 17.09, "magnetic_order": "antiferromagnetic", "kind_of_order_is_decided_in_this_method": true, "net_moment_μB_per_formula_unit": 0.0, "band_gap_with_spin_orbit_eV": 1.7, "dimensions_of_bonding": 3, "is_polar": false, "nearest_neighbours_Å": {"Pu–O": 2.01, "La–O": 2.4, "Rb–O": 3.12}, "neighbours": {"Rb": "12 O at 3.12 Å [RbO₁₂ cuboctahedron]", "La": "6 O at 2.40 Å [LaO₆ octahedron]", "Pu": "6 O at 2.01 Å [PuO₆ octahedron]", "O": "1 Pu at 2.01 Å, 1 La at 2.40 Å and 4 Rb at 3.12 Å"}, "shortest_distances_of_other_pairs_Å": {"Rb–La": 3.81, "Rb–Pu": 3.81}, "lowest_mixture_of_other_formulas": [{"formula": "Rb2PuO4", "space_group": "I4/mmm", "share_of_atoms": 0.7, "formation_energy_eV_per_atom": -2.441, "structure_is_from": "the Materials Project"}, {"formula": "La2O2(O2)", "space_group": "C2/m", "share_of_atoms": 0.3, "formation_energy_eV_per_atom": -3.24, "structure_is_by_analogy": true}], "energy_above_that_mixture_meV_per_atom": 2}, "notes_on_the_results": {"notes": ["Through its 6 O, La shares corners with 6 Pu. Through its 6 O, Pu shares corners with 6 La. That count leaves out Rb.", "The relaxed crystal is itself among the listed phases, one from Alexandria.", "Occupations of the f shells' natural orbitals, out of 1 for each spin, with U = 1 eV on Pu: Pu, majority 0.99, 0.52 × 3, 0.22 × 3 and minority 0.35 × 3, 0.20 × 3, 0.00. These 5f orbitals are found without spin–orbit coupling, which would mix them, so the real states are combinations of them.", "The electrons with a U may settle in several states, and this is the lowest that a search found in this cell."]}, "run_times": {"relaxation_and_ground_state": ["The learned potential PET-OMat, first guess at the structure, which DFT may not use (10 atoms): 6 s on 4 vCPUs (AMD EPYC).", "r²SCAN+U single point, 10 runs: from 8 s (10 atoms, 4×4×4 k-mesh, light settings) to 48 s (20 atoms, 32 k-points, spin-polarised, light settings) on 4 vCPUs, summing to 4.2 min.", "r²SCAN+U single point (20 atoms, 108 k-points, spin-polarised): 15 s on 16 vCPUs (Intel Xeon).", "r²SCAN+U search for the lowest filling of the orbitals, 2 runs (16 k-points, spin-polarised, light settings): 23 s (20 atoms) and 63 s (10 atoms) on 4 vCPUs (Intel Xeon).", "r²SCAN+U relaxation (10 atoms, 4×4×4 k-mesh, spin-polarised, 4 steps): 49 s on 4 vCPUs (Intel Xeon).", "r²SCAN+U single point with band energies, 2 runs (20 atoms, 108 k-points, spin-polarised): 11 s (bands at 19 k-points) and 28 s (bands at 39 k-points) on 16 vCPUs.", "r²SCAN+U single point with band energies (20 atoms, 25 k-points, bands at 8 k-points, spin-polarised): 48 s on 4 vCPUs (Intel Xeon).", "r²SCAN+U+SOC single point with band energies, 2 runs (20 atoms, 25 k-points): 96 s (bands at 8 k-points) and 10 min (with a search for the band edges over many further k-points) on 16 vCPUs (Intel Xeon).", "Together these used 3.9 vCPU-hours."]}}